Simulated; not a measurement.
{"formula": "Ca3Ga3TaSi2O14", "space_group": "P321", "property": "the electronic and static permittivities, Born charges and optical vibrations at Γ", "method": {"name": "the dielectric response, starting from the crystal as relaxed in HSEsol", "program": "our DFT code", "run_in": "HSEsol", "by_quantity": ["birefringence: HSEsol, of the electrons alone, at long wavelengths; in size", "refractive index: HSEsol, of the electrons alone, at long wavelengths"], "in_general": "Perturbation theory gives the electronic permittivity and, except in most magnets, the Born charges. Where it can't take the ground state's functional, another stands in. Harmonic vibrations give the ions' part. Against measurements, r²SCAN's electronic permittivity was typically 5% off (HSE06's 2%), at worst 31% high or 66% low, and the top frequency 3%. Across 120 crystals, r²SCAN's static permittivity was typically 4% off below 20, and 21% above. Our DFT code gives the electrons' response and force constants. A repeat uses VASP. Our own scripts take slopes where runs give only forces or Berry phases, impose symmetry and sum rules, find the modes, and apply Gonze and Lee's formulas.", "caveats": ["Our DFT code calculated the response to a field and the vibrations at Γ by perturbation theory in HSEsol, for the relaxed crystal. The force constants come from a coarser k-mesh than usual, and are corrected by the change that r²SCAN shows between the two. The field's k-mesh was a little too coarse. So the response is corrected by two thirds of the change that r²SCAN shows from that mesh to a converged one, since HSE06's electronic permittivity changed by about that share in our tests."]}, "structure": {"cell": {"a": 8.046, "c": 4.945}, "sites": [["Ca", "3e", 0.4234, 0, 0], ["Ga", "3f", 0.7455, 0, 0.5], ["Ta", "1a", 0, 0, 0], ["Si", "2d", "1/3", "2/3", 0.5513], ["O", "2d", "1/3", "2/3", 0.2298], ["O", "6g", 0.0832, 0.2246, 0.2368], ["O", "6g", 0.1547, 0.6786, 0.6905]], "relaxed_in": "HSEsol", "starting_structure": "a measured one from the Crystallography Open Database"}, "values": {"electronic_permittivity": 3.17, "static_permittivity": 26.0, "refractive_index": 1.78, "birefringence": 0.06, "lowest_optical_vibration_at_Γ_in_cm⁻¹": 45, "highest_vibration_at_Γ_without_the_longitudinal_shift_in_cm⁻¹": 1016, "highest_vibration_at_Γ_with_the_longitudinal_shift_in_cm⁻¹": 1059}, "notes_on_the_results": {"notes": ["Our DFT code calculated the response to a field and the vibrations at Γ by perturbation theory in HSEsol, for the relaxed crystal. The force constants come from a coarser k-mesh than usual, and are corrected by the change that r²SCAN shows between the two. The field's k-mesh was a little too coarse. So the response is corrected by two thirds of the change that r²SCAN shows from that mesh to a converged one, since HSE06's electronic permittivity changed by about that share in our tests. Uncorrected, its mean is 3.15.", "Electronic permittivity ε∞, with the ions held: 3.10 in the plane of a and b and 3.31 along c, with a mean of 3.17. Well below the gap and above the vibrations, the mean gives a refractive index of 1.780, and the birefringence is 0.060, with the higher index for a field along c.", "Born charges in e, as means over directions, with their range over an element's sites: Ca +2.47, Ga +2.96, Ta +5.74, Si +3.10, O −2.17 to −1.81.", "Static permittivity, with the ions free and the cell held: 23.2 in the plane of a and b and 31.5 along c, with a mean of 26.0. Of the 22.8 that the ions add to the mean, 9.38 comes from the vibration at 65 cm⁻¹ (kinetic energy 75% Ca and 18% O) and 6.48 from that at 45 cm⁻¹ (76% O and 18% Ca). The polar vibrations' mean frequency, weighted by what each adds and taken over inverse squares, is 64 cm⁻¹.", "Optical vibrations at Γ, without the longitudinal shift, run from 45 to 1016 cm⁻¹, and number 66. The lowest one's kinetic energy is 76% O and 18% Ca, and the highest one's 57% O and 43% Si. With the field that a long polar wave brings, the highest frequency in any direction is 1059 cm⁻¹."]}, "run_times": {"this_calculation": ["Our DFT code, HSEsol DFPT Γ-point phonons with their ground state (23 atoms, 16 k-points): 25 min on 16 vCPUs (Intel Xeon).", "Our DFT code, r²SCAN DFPT Γ-point phonons with their ground state, 2 runs (23 atoms): 1.8 min (16 k-points) and 3.7 min (36 k-points) on 16 vCPUs (AMD EPYC).", "Our DFT code, HSEsol single point (23 atoms, 9 k-points): 16 s on 16 vCPUs (AMD EPYC).", "Our DFT code, HSEsol DFPT permittivity and Born charges with their ground state (23 atoms, 9 k-points): 3.0 min on 16 vCPUs (AMD EPYC).", "Our DFT code, r²SCAN DFPT permittivity and Born charges with their ground state (23 atoms, 9 k-points): 67 s on 4 vCPUs (Intel Xeon).", "Our DFT code, r²SCAN DFPT permittivity and Born charges with their ground state (23 atoms, 36 k-points, 6×6×6 k-mesh for the field's response in a reduced basis): 2.0 min on 16 vCPUs (AMD EPYC).", "Together these used 9.7 vCPU-hours."]}}